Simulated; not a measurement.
{"formula": "Ca2Pd3O8", "space_group": "R-3m", "property": "Seebeck coefficient against doping and temperature", "of": {"carriers": "electrons"}, "method": {"name": "Boltzmann equation at a constant relaxation time, on r²SCAN's bands with spin–orbit coupling", "program": "The DFT code and BoltzTraP2 26.3.1", "known_error": "In our only tests with gaps over 1 eV in r²SCAN, on three oxides and TiCoSb, whose gaps reach 2.2 eV, it fell short of all 14 measured coefficients, typically by a third."}, "notes": ["BoltzTraP2 interpolated the bands from 120 k-points that symmetry leaves distinct, and misses further points near the edges by about 1 meV.", "Each mass is that of one parabolic band with as many electrons and the same conductivity or Seebeck coefficient. Those are of the electrons alone, and count the undoped crystal's own among them.", "The values without an axis are for grains of all orientations side by side.", "While one sign of carrier conducts, the coefficient depends on how the relaxation time changes with energy, and not on its length. The second set of values has scattering in proportion to the density of states, which in doped crystals missed measurements by more, nearly always falling short, and sometimes had the wrong sign.", "Doping only moves the Fermi level in the static crystal's bands, which is crude at 10²¹ per cm³. Phonon drag and polarons are left out, and whether the crystal can be so doped or so heated isn't calculated.", "The remaining notes are on the crystal's structure and ground state.", "In our tests on compounds of Rh, Ir, Pd, Pt or Au with oxygen or a halogen, the gap in r²SCAN was typically 30 to 50% narrower than HSE06's, which may itself be too wide."], "caution": "Some of these results are doubtful; see the notes after them.", "values": {"net_doping_per_cm3": [1e+18, 1e+19, 1e+20, 1e+21], "seebeck_coefficient_microvolt_per_K": {"300 K": [-706, -508, -310, -121], "600 K": [-762, -563, -365, -166], "900 K": [-649, -587, -392, -192]}, "seebeck_coefficient_with_scattering_by_density_of_states_microvolt_per_K": {"300 K": [-671, -474, -279, -104], "600 K": [-742, -543, -346, -150], "900 K": [-668, -575, -379, -182]}, "seebeck_coefficient_by_axis_microvolt_per_K": {"a": {"300 K": [-704, -506, -309, -119], "600 K": [-760, -562, -363, -164], "900 K": [-648, -588, -392, -193]}, "c": {"300 K": [-709, -511, -313, -123], "600 K": [-764, -566, -367, -168], "900 K": [-650, -586, -390, -189]}}, "conductivity_over_relaxation_time_1e18_per_ohm_m_s": {"300 K": [0.016, 0.16, 1.6, 15], "600 K": [0.013, 0.13, 1.3, 12], "900 K": [0.017, 0.11, 1.1, 10]}, "conductivity_over_relaxation_time_by_axis_1e18_per_ohm_m_s": {"a": {"300 K": [0.015, 0.15, 1.5, 14], "600 K": [0.012, 0.12, 1.2, 11], "900 K": [0.015, 0.1, 0.99, 9.1]}, "c": {"300 K": [0.019, 0.19, 1.9, 18], "600 K": [0.016, 0.16, 1.6, 15], "900 K": [0.02, 0.13, 1.3, 12]}}, "undoped_seebeck_coefficient_microvolt_per_K": {"600 K": -707, "900 K": -496}, "undoped_seebeck_coefficient_with_scattering_by_density_of_states_microvolt_per_K": {"600 K": -777, "900 K": -568}, "undoped_seebeck_coefficient_by_axis_microvolt_per_K": {"a": {"600 K": -744, "900 K": -493}, "c": {"600 K": -653, "900 K": -501}}, "undoped_conductivity_over_relaxation_time_1e18_per_ohm_m_s": {"600 K": 0.00014, "900 K": 0.011}, "undoped_conductivity_over_relaxation_time_by_axis_1e18_per_ohm_m_s": {"a": {"600 K": 0.00012, "900 K": 0.0097}, "c": {"600 K": 0.00017, "900 K": 0.013}}, "undoped_carriers_of_each_sign_per_cm3": {"600 K": 8400000000000000.0, "900 K": 7.9e+17}, "fermi_level_above_the_conduction_band_bottom_eV": {"300 K": [-0.15, -0.09, -0.03, 0.05], "600 K": [-0.36, -0.24, -0.12, 0.02], "900 K": [-0.55, -0.4, -0.22, -0.02]}, "conductivity_mass_in_electron_masses": {"300 K": [1.7, 1.7, 1.7, 1.9], "600 K": [2.1, 2.1, 2.1, 2.3], "900 K": [2.6, 2.6, 2.6, 2.8]}, "seebeck_mass_in_electron_masses": {"300 K": [5.2, 5.2, 5.1, 4.5], "600 K": [4.0, 4.0, 3.9, 3.5], "900 K": [3.3, 3.3, 3.2, 3.0]}, "highest_power_factor_over_relaxation_time_1e10_W_per_m_K2_s": {"300 K": 24, "600 K": 34, "900 K": 37}, "doping_at_that_power_factor_per_cm3": {"300 K": 5e+20, "600 K": 8e+20, "900 K": 1e+21}, "seebeck_coefficient_at_that_power_factor_microvolt_per_K": {"300 K": -170, "600 K": -189, "900 K": -192}, "gap_of_these_bands_eV": 1.22}, "structure": {"cell": {"a": 6.118, "c": 15.475}, "sites": [["Ca", "6c", 0, 0, 0.3531], ["Pd", "9d", 0.5, 0, 0.5], ["O", "6c", 0, 0, 0.103], ["O", "18h", 0.1499, 0.8501, 0.2375]], "relaxed_in": "r²SCAN", "starting_structure": "a guess, made by putting other elements into another crystal's structure, and relaxing or resizing it with learned potentials"}, "ground_state": {"method": "r²SCAN", "program": "dft", "energy_above_hull_meV_per_atom": 0, "magnetic_order": "none"}, "notes_on_the_results": {"notes": ["The undoped crystal's own electrons and holes change the coefficient by 10 μV/K or more up to 10¹⁸ per cm³ at 900 K, and the second set's often at heavier doping and lower temperature too. Those values hang on the gap, and on giving electrons and holes the same relaxation time. r²SCAN usually makes a gap too narrow. HSE06 gives these bands a gap of 2.78 eV.", "The bands have a gap of 1.22 eV, against a gap of 1.21 eV without spin–orbit coupling.", "Within 0.3 eV of their bottom, the conduction bands have minima at a point near k = (0.01, 0.39, 0.08) (6 valleys). Here k is in the reciprocal axes of the conventional cell. Valleys with a barrier of under 15 meV between them count as one.", "The undoped values hang on the gap, and the coefficient above all on the assumption that electrons and holes have the same relaxation time. At 600 K they hold only for a perfect crystal, since a real one's defects can outnumber so few carriers. At 600 K the coefficient can be tens of μV/K off, since the sums count no state over 18 kT from the Fermi level. At 300 K the gap is too wide for the sums to give them.", "The highest power factor is sought among the dopings of 10¹⁷ to 10²¹ per cm³ that give the coefficient the carriers' own sign, and leave the Fermi level within 0.5 eV of the gap. At 900 K it is still rising at one of those limits.", "The remaining notes are on the crystal's structure and ground state.", "Learned potentials relaxed some other structures of this formula and put them higher, and DFT didn't calculate them, so one may still be lower."]}, "run_times": {"this_property": ["r²SCAN+SOC single point with band energies, 3 runs (13 atoms, 4×4×4 k-mesh): from 7 s (bands at 10 k-points) to 27 s (bands at 114 k-points) on 16 vCPUs (AMD EPYC), summing to 47 s.", "BoltzTraP2, band interpolation and Boltzmann transport (13 atoms, 12 bands, 120 irreducible k-points): 5 s on 4 vCPUs (Intel Xeon).", "BoltzTraP2, band interpolation and search for valleys (13 atoms, 12 bands, 120 irreducible k-points): 3 s on 4 vCPUs (Intel Xeon).", "Together these used 13 vCPU-minutes."]}}